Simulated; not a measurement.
{"formula": "Tl2Hg3Te4", "space_group": "C2/c", "property": "relaxed structure and ground state", "method": {"name": "HSEsol", "program": "dft", "in_general": "The crystal is relaxed with density functional theory in a plane-wave PAW code, using HSEsol, a hybrid of PBEsol with a quarter of exact exchange at short range, with spin. DFT starts from a learned potential's guess (PET-MAD or PET-OMat) where that lies near the starting structure, and from the starting structure too where the guess goes far. A few collinear magnetic orders are tried wherever a moment survives, and the relaxation keeps the starting symmetry unless such an order lowers it. All this is at 0 K, for perfectly ordered crystals, without zero-point energy, spin–orbit coupling, a Hubbard U or long-range dispersion forces. Here r²SCAN relaxes each crystal first and searches its magnetic orders. HSEsol then relaxes it again on a coarser k-mesh, and its energy is corrected to the usual mesh by the change that r²SCAN shows between the two. In HSE06, where we tested it, that leaves an error of about 2 meV per atom in an insulator, and up to 20 in a metal. Where both functionals give a crystal no moments and a gap of over 0.15 eV, and r²SCAN shows that the coarser mesh displaces its structure, that is corrected in the same way.", "caveats": ["Spin–orbit coupling, which is left out, may narrow this gap. In our tests on 202 insulators with thallium, pooled over methods from PBE and r²SCAN to hybrids and G₀W₀, it took 0.15 eV off the gap in the median, and up to 1.0.", "HSEsol keeps HSE06's screening length, which HSE06's authors chose partly by its agreement with 13 solids' measured band gaps, and this crystal may have been among them."]}, "structure": {"cell": {"a": 12.714, "b": 7.351, "c": 13.8, "beta": 117.51}, "sites": [["Tl", "8f", 0.1621, 0.0891, 0.0448], ["Hg", "4e", 0, 0.1377, 0.25], ["Hg", "8f", 0.0631, 0.3757, 0.6466], ["Te", "8f", 0.1034, 0.3668, 0.4348], ["Te", "8f", 0.1856, 0.0934, 0.7676]], "relaxed_in": "HSEsol", "starting_structure": "a measured one from the Crystallography Open Database", "before_relaxation": {"space_group": "C2/c", "cell": {"a": 12.648, "b": 7.357, "c": 13.701, "beta": 117.48}, "sites": [["Tl", "8f", 0.1516, 0.0912, 0.0383], ["Hg", "4e", 0, 0.1381, 0.25], ["Hg", "8f", 0.0692, 0.3858, 0.6519], ["Te", "8f", 0.1053, 0.3702, 0.4337], ["Te", "8f", 0.185, 0.0987, 0.7702]]}}, "values": {"volume_Å3_per_atom": 31.78, "density_g_per_cm3": 8.83, "formation_energy_eV_per_atom": -0.257, "band_gap_eV": 1.15, "least_direct_gap_eV": 1.15, "magnetic_order": "none"}, "measured": ["Measured at an unlisted temperature: a = 12.648 Å, b = 7.357 Å, c = 13.701 Å and β = 117.48° (Johnsen et al., Chemistry of Materials, 2011; COD 4000819). The relaxed volume is 1.1% larger. In the measured cell, the relaxed fractional coordinates put every atom within 0.13 Å of its measured place."], "notes_on_the_results": {"notes": ["Relaxed Tl₂Hg₃Te₄: space group C2/c, 18 atoms in the primitive cell, 31.78 Å³ per atom, 8.83 g/cm³", "Neighbours: Tl has 4 Te at 3.24 to 3.61 Å and 1 Hg at 3.55 Å [TlTe₄, all to one side, with angles of 65 to 155°; 2 more Te at 3.97 to 4.06 Å]. Hg1 has 4 Te (2 at 2.82 and 2 at 2.83 Å) [HgTe₄ tetrahedron, angles 105 to 117°]. Hg2 has 4 Te (2 at 2.67, 1 at 3.19 and 1 at 3.27 Å, the nearest two 159° apart) and 1 Tl at 3.55 Å [HgTe₄, with angles of 78 to 159°]. Te1 has 3 Hg (1 at 2.67, 1 at 2.82 and 1 at 3.19 Å, the nearest two 95° apart) and 2 Tl at 3.30 and 3.61 Å. Te2 has 3 Hg (1 at 2.67, 1 at 2.83 and 1 at 3.27 Å, the nearest two 101° apart) and 2 Tl at 3.24 and 3.36 Å. The shortest Tl–Tl distance is 3.83 Å and Hg–Hg 3.87 Å.", "DFT ends in this structure both from the starting structure and from a learned potential's guess. Those two relaxations were in r²SCAN, from whose result HSEsol went on.", "Formation energy: −0.257 eV per atom, from hcp Tl (space group P6_3/mmc), solid Hg (space group R-3m) and trigonal Te (space group P3_121).", "Magnetism: no moments.", "r²SCAN had relaxed the crystal to 34.04 Å³ per atom.", "Band gap (HSEsol): 1.15 eV, direct, at Γ. Spin–orbit coupling, which is left out, may narrow this gap. In our tests on 202 insulators with thallium, pooled over methods from PBE and r²SCAN to hybrids and G₀W₀, it took 0.15 eV off the gap in the median, and up to 1.0. On this structure r²SCAN's gap is 0.89 eV, and direct."]}, "run_times": {"this_calculation": ["r²SCAN single point, 3 runs (18 atoms, 15 k-points): from 10 s to 24 s (spin-polarised) on 4 vCPUs (AMD EPYC), summing to 56 s.", "r²SCAN single point (18 atoms, 120 k-points): 22 s on 16 vCPUs (Intel Xeon).", "r²SCAN relaxation, 4 runs (18 atoms): from 9 s (15 k-points, 6 steps) to 23 s (60 k-points, 2 steps) on 16 vCPUs, summing to 69 s.", "HSEsol relaxation (18 atoms, 15 k-points, 10 steps): 24 min on 16 vCPUs (AMD EPYC).", "r²SCAN single point with band energies, 2 runs (18 atoms, 50 k-points): 12 s (bands at 22 k-points) and 44 s (bands at 90 k-points) on 16 vCPUs (Intel Xeon).", "HSEsol single point with band energies (18 atoms, 30 k-points, bands at 5 k-points): 6.8 min on 32 vCPUs (Intel Xeon).", "Together these used 11 vCPU-hours."]}}